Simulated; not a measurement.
{"formula": "Hf3PdPt2Zn2Al", "space_group": "Amm2", "property": "electric field gradients and quadrupole couplings", "method": {"name": "r²SCAN", "program": "our DFT code", "known_error": "These runs use's own PAW data, which differ from the ground state's."}, "notes": ["The gradients are for atoms at rest. Vzz is the tensor's principal value of largest size. A coupling is the size of eQVzz/h, for the isotope's tabulated quadrupole moment Q (Stone, IAEA, INDC(NDS)-0833, 2021). A site's number counts its element's sites in the structure's order.", "Spin–orbit coupling is left out, which can move the gradients at and beside Hf and Pt. In our tests it moved some heavy elements' by next to nothing, and Bi's in Bi₂Se₃ by over half.", "We haven't compared a gradient at Pt with measurement, so the known error doesn't cover it."], "caution": "Some of these results are doubtful; see the notes after them.", "values": {"sites": {"Hf1": {"Vzz_1e21_V_per_m2": 14.5, "asymmetry": 0.19, "isotope": "177Hf", "quadrupole_coupling_size_MHz": 1179, "highest_NQR_line_MHz": 252}, "Hf2": {"Vzz_1e21_V_per_m2": 13.7, "asymmetry": 0.11, "isotope": "177Hf", "quadrupole_coupling_size_MHz": 1115, "highest_NQR_line_MHz": 239}, "Pd": {"Vzz_1e21_V_per_m2": 5.01, "asymmetry": 0.72, "isotope": "105Pd", "quadrupole_coupling_size_MHz": 79.9, "highest_NQR_line_MHz": 22.1}, "Pt": {"Vzz_1e21_V_per_m2": 38.9, "asymmetry": 0.06, "Vzz_axis": "along a"}, "Zn": {"Vzz_1e21_V_per_m2": 2.3, "asymmetry": 0.94, "isotope": "67Zn", "quadrupole_coupling_size_MHz": 6.77, "highest_NQR_line_MHz": 1.81}, "Al": {"Vzz_1e21_V_per_m2": 0.67, "asymmetry": 0.95, "isotope": "27Al", "quadrupole_coupling_size_MHz": 2.36, "highest_NQR_line_MHz": 0.631}}}, "structure": {"cell": {"a": 3.451, "b": 12.508, "c": 7.123}, "sites": [["Hf", "2a", 0, 0, 0], ["Hf", "4d", 0, 0.2045, 0.407], ["Pd", "2a", 0, 0, 0.6007], ["Pt", "4e", 0.5, 0.1632, 0.1098], ["Zn", "4e", 0.5, 0.1341, 0.7358], ["Al", "2b", 0.5, 0, 0.3475]], "relaxed_in": "r²SCAN", "starting_structure": "a calculated one from the Open Quantum Materials Database"}, "ground_state": {"method": "r²SCAN", "program": "our DFT code", "energy_above_hull_meV_per_atom": 0, "magnetic_order": "none"}, "notes_on_the_results": {"notes": ["By Löwdin's projections in our DFT code, Pt's d orbitals hold 8.90 electrons, and dxy + dx²−y² − (dxz + dyz)/2 − dz² is 0.00, with z along the axis of Vzz. These counts move charge from anions to cations, so they compare only between sites with like neighbours, and to about 0.03 electron. A positive imbalance makes Vzz more positive, but uneven p orbitals, which aren't counted, often outweigh it.", "The gradient at Pd and Pt is what is left of large parts that cancel. In our repeats of gradients over 0.3 × 10²¹ V/m² that passed our other checks, our DFT code's and VASP's sizes differed by over a quarter at 3 of 36 sites of Pd.", "At Hf1, Hf2, Pd, Zn and Al, a coarser mesh of k-points may change the gradient by up to a quarter, or by 0.04 × 10²¹ V/m² where it is small.", "Where the asymmetry is near 1, Vzz's sign and axis say little."]}, "run_times": {"this_property": ["Our DFT code, r²SCAN single point with electric field gradients (9 atoms, 2,688 k-points): 1.7 min on 16 vCPUs (Intel Xeon).", "Our DFT code, r²SCAN single point with electric field gradients on a coarser k-mesh as a check (9 atoms, 1,200 k-points): 70 s on 4 vCPUs (Intel Xeon).", "Our DFT code, r²SCAN single point (9 atoms, 576 k-points): 79 s on 4 vCPUs (AMD EPYC).", "Together these used 37 vCPU-minutes."]}}